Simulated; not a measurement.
{"formula": "BaTiO3", "space_group": "R3m", "property": "vacancy", "of": {"defect": "Ti vacancy", "charge": 0}, "method": {"name": "r²SCAN supercell, relaxed in a fixed cell", "program": "dft", "known_error": "In 25 pure metals the vacancy's energy was 0.3 eV from the measured one on average and up to 1.1 eV off, and five vacancies other than O's in compounds with a gap were 0.2 to 1.1 eV too low; no alloy or metallic compound was checked, and of magnetic compounds only two oxides, whose O vacancies were 0.3 and 0.9 eV too high."}, "notes": ["Those differ slightly, which adds to the error of any difference between the runs, and can by itself fail a check.", "It is in a supercell of 80 atoms that repeats every 11.4 Å.", "In the compound the chemical potential of Ti is at most its element's, and wherever it is lower, the vacancy costs less by as much.", "Only the neutral defect was calculated, though in a crystal with a gap a charged one may cost less.", "The remaining notes are on the crystal's structure and ground state.", "The gap in r²SCAN is typically 20 to 30% too narrow, by our tests."], "caution": "Some of these results are doubtful; see the notes after them.", "structure": {"cell": {"a": 5.68, "c": 6.994}, "sites": [["Ba", "3a", 0, 0, 0], ["Ti", "3a", 0, 0, 0.4865], ["O", "9b", 0.1635, 0.8365, 0.3496]], "relaxed_in": "r²SCAN", "starting_structure": "a measured one from the Crystallography Open Database"}, "values": {"formation_energy_with_its_atom_put_in_its_element_eV": 13.52, "the_same_with_no_atom_moved_eV": 17.12, "element_as": "ω-Ti (space group P6/mmm, lower in r²SCAN than its usual form)", "change_of_net_moment_muB": 2.0}, "ground_state": {"method": "r²SCAN", "program": "dft", "energy_above_hull_meV_per_atom": 0, "magnetic_order": "none"}, "notes_on_the_results": {"notes": ["Relaxing moves the nearest atoms: 6 O by between 0.79 Å inwards and 0.36 Å outwards. The distances that shorten by 0.4 Å or more, to under 3.6 Å, are 1 O–O from 2.79 to 1.23 Å and 2 O–O from 4.02 to 3.37 Å.", "The crystal's gap in r²SCAN is 2.87 eV, and the vacancy leaves 2.0 empty states in it, about 0.6 eV above the valence band.", "Many real oxides, nitrides and halides trap a hole on one or two anions beside a cation's vacancy, and a functional without exact exchange tends to spread it. So such a vacancy's empty levels may lie much deeper in the gap, and nothing here shows that it is a shallow acceptor.", "One Ti lies 8.0 Å away, about as far as the supercell reaches, yet its bond to one O, which is 5.9 Å from the defect, goes from 2.16 to 1.96 Å. So the distortion may be that of the defect and its copies together, and a lone one's may differ. A learned potential (PET-OMat) gave DFT its first guess. It also pushed the atoms around this vacancy to look for other minima, and the lowest that it reached in that way led DFT to the form that counts. Such a search can miss a still lower one. Five further starting structures for DFT had a new bond or two between the vacancy's anions. Those gave no clearly lower form. Also relaxed: the same site from a starting structure with bonded anions, 0.04 eV higher (its largest move is O's 1.35 Å and its shortest new contact is O–O at 1.23 Å); the same site from a starting structure with bonded anions, 0.15 eV higher (its largest move is O's 0.94 Å and its shortest new contact is O–O at 1.23 Å); the same site from the undistorted crystal, 1.77 eV higher (its largest move is O's 0.38 Å); the same site from a starting structure with bonded anions, 2.07 eV higher; the same site from a starting structure with bonded anions, 2.78 eV higher."]}, "run_times": {"this_property": ["The learned potential PET-OMat, relaxations of a supercell with a vacancy (79 atoms, 1 defect position): 53 s on 16 vCPUs (Intel Xeon).", "r²SCAN relaxation in a fixed cell, 13 runs (9 k-points): from 44 s (79 atoms, 7 steps) to 2.9 min (79 atoms, spin-polarised, 9 steps) on 16 vCPUs (AMD EPYC), summing to 22 min.", "r²SCAN single point, 22 runs (79 atoms, spin-polarised): from 42 s to 5.9 min (both of those: 9 k-points) on 16 vCPUs (AMD EPYC), summing to 41 min.", "r²SCAN single point, 2 runs (5 atoms): 4 s (144 k-points) and 5 s (256 k-points) on 4 vCPUs (AMD EPYC).", "r²SCAN single point, 4 runs (79 atoms, 9 k-points, spin-polarised): 2.4 to 4.0 min each on 16 vCPUs (AMD EPYC), summing to 13 min.", "Together these used 20 vCPU-hours.", "Its runs, timed or not, include those on the perfect crystal, but not any shared ones behind its element's energy."]}}